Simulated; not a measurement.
{"formula": "Hf2RuPdSb2", "space_group": "I-42d", "property": "lattice thermal conductivity", "of": {"temperature_K": 300}, "method": {"name": "the phonons' Boltzmann equation with three-phonon, four-phonon and isotope scattering, and wave-like tunnelling between branches, on forces from r²SCAN", "program": "The DFT code, phono3py 4.13 and FourPhonon 1.3, with our own scripts for the force constants", "known_error": "In our test of r²SCAN near 300 K on 44 crystals that are bonded in three dimensions, it lay typically 13% above single crystals' measured values and 50% above polycrystals', and one in ten was off by a factor of 2."}, "notes": ["The conductivity is a mean over directions, for the perfect lattice as it is at 0 K, whether or not that survives to this temperature.", "The force constants were fitted to the forces in 118 randomly displaced supercells, with Born charges found by perturbation theory with r²SCAN.", "The strongest bonds set the cubic forces' share, which says little of a loosely held atom.", "The carriers' medians are weighted by the heat that each mode carries, and that of the free path needn't be the product of the other two. These medians follow whichever modes still carry the heat, so more scattering can raise them.", "Branches are counted from the lowest at each wavevector.", "The phonons' mesh has 810 wavevectors, and a listed mode's share of the heat is that of all its equivalent wavevectors together. The modes nearest Γ also stand for the longer waves that the mesh misses, so their shares, and those of the lowest frequencies, depend on the mesh.", "Tunnelling between branches is in the conductivity, and is left out of the shares of the heat and of the medians.", "The crystal is taken as perfectly ordered, and any mixing of its elements on one kind of site, as in a solid solution, would usually lower the conductivity, and greatly if their masses differ widely.", "Wavevectors q are in the reciprocal axes of the conventional cell.", "The values leave out spin–orbit coupling."], "caution": "The crystal's structure or ground state is in some doubt; see the notes after the results.", "values": {"conductivity_W_per_m_K": 12, "conductivity_by_axis_W_per_m_K": {"a": 12, "b": 12, "c": 12}, "isotopically_pure_conductivity_W_per_m_K": 12, "conductivity_in_100_nm_grains_W_per_m_K": 6.7, "conductivity_by_axis_within_one_100_nm_grain_W_per_m_K": {"a": 6.8, "b": 6.8, "c": 6.5}, "frequency_below_which_heat_is_carried_in_100_nm_grains_cm-1": {"50%": 76, "90%": 143}, "percent_of_heat_by_the_lowest_three_branches_in_100_nm_grains": 58, "lattice_thermal_diffusivity_mm2_per_s": 6.3, "isochoric_heat_capacity_MJ_per_m3_K": 1.9, "heat_carriers": {"median_free_path_nm": 70, "median_speed_km_per_s": 2.4, "median_lifetime_ps": 23, "percent_of_heat_capacity_that_carries_half_the_heat": 1.5}, "frequency_below_which_heat_is_carried_cm-1": {"50%": 58, "90%": 126}, "percent_of_heat_by_frequency_cm-1": {"0 to 20": 8, "20 to 40": 26, "40 to 60": 19, "60 to 80": 17, "80 to 100": 12, "100 to 120": 6, "120 to 140": 5, "140 to 160": 4, "over 160": 3}, "percent_of_heat_by_branch": {"1": 22, "2": 23, "3": 29, "4": 3, "5": 3, "6": 1, "7 to 36": 19}, "modes_that_carry_the_most_heat": [{"branch": 3, "at": "q = (1/9, 0, 0)", "equivalent_wavevectors": 4, "frequency_cm-1": 27, "speed_km_per_s": 4.5, "lifetime_ps": 140, "percent_of_heat": 4.0}, {"branch": 3, "at": "q = (1/9, 0, 1/5)", "equivalent_wavevectors": 8, "frequency_cm-1": 37, "speed_km_per_s": 4.6, "lifetime_ps": 81, "percent_of_heat": 3.7}, {"branch": 3, "at": "q = (0, 0, 1/5)", "equivalent_wavevectors": 2, "frequency_cm-1": 24, "speed_km_per_s": 4.5, "lifetime_ps": 200, "percent_of_heat": 2.4}, {"branch": 2, "at": "q = (1/9, 0, 1/5)", "equivalent_wavevectors": 8, "frequency_cm-1": 20, "speed_km_per_s": 2.5, "lifetime_ps": 150, "percent_of_heat": 2.2}, {"branch": 3, "at": "q = (1/9, 1/9, 1/5)", "equivalent_wavevectors": 8, "frequency_cm-1": 46, "speed_km_per_s": 4.5, "lifetime_ps": 50, "percent_of_heat": 2.0}, {"branch": 1, "at": "q = (1/9, 0, 1/5)", "equivalent_wavevectors": 8, "frequency_cm-1": 18, "speed_km_per_s": 2.3, "lifetime_ps": 170, "percent_of_heat": 2.0}, {"branch": 1, "at": "q = (1/9, 0, 0)", "equivalent_wavevectors": 4, "frequency_cm-1": 15, "speed_km_per_s": 2.5, "lifetime_ps": 210, "percent_of_heat": 1.8}, {"branch": 2, "at": "q = (1/9, 0, 0)", "equivalent_wavevectors": 4, "frequency_cm-1": 15, "speed_km_per_s": 2.5, "lifetime_ps": 200, "percent_of_heat": 1.8}], "heat_capacity_weighted_anharmonic_linewidth_percent_of_frequency": 0.51, "cubic_forces_at_classical_thermal_displacements_percent_of_harmonic": 13, "four_phonon_percent_of_heat_carrying_phonons_scattering": 3, "tunnelling_percent_of_conductivity": 3}, "structure": {"cell": {"a": 6.305, "c": 12.571}, "sites": [["Hf", "8d", 0.244, 0.25, 0.125], ["Ru", "4a", 0, 0, 0], ["Pd", "4b", 0, 0, 0.5], ["Sb", "8d", 0.7554, 0.25, 0.125]], "relaxed_in": "r²SCAN", "starting_structure": "a calculated one from the Open Quantum Materials Database"}, "ground_state": {"method": "r²SCAN", "program": "dft", "energy_above_hull_meV_per_atom": 0, "magnetic_order": "none"}, "notes_on_the_results": {"notes": ["The conductivity would be 3% higher without four-phonon scattering, and unchanged in the relaxation-time approximation.", "Our own correction for the longest sound waves, which phono3py's mesh samples poorly, gives 10% of the conductivity.", "The grains' walls are taken to scatter every phonon. The conductivity in grains includes 0.41 W/(m K) of tunnelling, which was calculated again with the walls' scattering added to the modes' widths. The values by axis within one grain include tunnelling.", "Tunnelling isn't calculated again for the mean values without four-phonon scattering and with one isotope of each element, but is held at 0.42 W/(m K).", "By the fitted force constants, the lowest optical mode at Γ is 97 cm⁻¹, with 64% of its kinetic energy on Hf and 36% on Sb; and the lowest mode of the waves that double the cell, at the zone-boundary point q = (0, 0, 1), is 64 cm⁻¹, moving the atoms mostly perpendicular to c, with 45% of its kinetic energy on Hf, 30% on Sb, 12% on Pd and 12% on Ru. A mode can be low because its atoms are heavy, so these shares needn't show which atom is held most loosely.", "A separate calculation of its harmonic spectrum, by frozen waves, found no imaginary mode at its own wavevectors.", "The remaining notes are on the crystal's structure and ground state.", "Without spin–orbit coupling, a narrow gap in r²SCAN of a compound of Sb, Te, Hg or Tl can be too wide as well as too narrow."]}, "run_times": {"this_property": ["Drawing of randomly displaced supercells: 2 s on 4 vCPUs (AMD EPYC).", "r²SCAN single point, 112 runs: from 12 s (36 atoms, 12 k-points) to 2.0 min (60 atoms, 9 k-points) on 16 vCPUs, summing to 80 min.", "r²SCAN single point, 10 runs (36 atoms, 9 k-points): 72 to 79 s each on 4 vCPUs (Intel Xeon), summing to 13 min.", "r²SCAN DFPT permittivity and Born charges with their ground state (12 atoms, 5×5×5 k-mesh, further k-points of its own for the field's response): 48 s on 16 vCPUs (AMD EPYC).", "phono3py and FourPhonon, phonon Boltzmann transport with three-phonon scattering and randomly sampled four-phonon processes, after a fit of force constants to given forces (12 atoms, 810 three-phonon q-points): 3.3 min on 16 vCPUs (AMD EPYC).", "Together these used 23 vCPU-hours."]}}